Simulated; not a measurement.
{"formula": "GaAs0.927N0.073", "space_group": "F-43m", "property": "random alloy", "of": {"alloy": "GaAs1-xNx", "x": 0.073}, "method": {"name": "r²SCAN on a special quasirandom cell of 110 atoms, at 0 K and without the entropy of mixing; the gap is HSE06's without spin–orbit coupling, self-consistent on one k-point, plus what a dense mesh adds in the end members, and with degenerate band edges averaged", "program": "Our DFT code, and icet 4.0 for the arrangement", "known_error": "In our tests on 14 alloys of tetrahedral semiconductors, the gap (with spin–orbit coupling, where that was calculated) was on average 0.2 eV narrower than the measured one (mostly at low temperature)."}, "notes": ["In our tests two codes' mixing energies differed by up to 1.3 meV per atom, which here would be 0.04 eV in the interaction parameter.", "The cell holds only 4 N atoms, so it is a rough stand-in for a random alloy, above all for the bowing.", "The distances are means over each shared site's 4 nearest atoms.", "The formation energy is relative to α-Ga, black As (not its usual form) and N₂ molecules.", "Our list of phases has no other structure of this formula, so none was compared."], "structure": {"cell": {"a": 5.579}, "sites": [["Ga", "4a", 0, 0, 0], [{"As": 0.927, "N": 0.073}, "4c", 0.25, 0.25, 0.25]], "relaxed_in": "r²SCAN", "starting_structure": "one between the relaxed GaAs and GaN, both begun in the structure of GaAs, which is a measured one from the Crystallography Open Database"}, "values": {"band_gap_eV": 0.85, "band_gap_with_spin_orbit_eV": 0.76, "gap_type": "direct", "valence_top_at": "Γ", "conduction_bottom_at": "Γ", "bowing_at_this_x_eV": 9.29, "bowing_with_spin_orbit_eV": 9.23, "end_members_gaps_in_this_structure_eV": {"GaAs": 1.36, "GaN": 3.0}, "mixing_energy_meV_per_atom": 58.7, "interaction_parameter_eV_per_shared_site": 1.742, "formation_energy_eV_per_atom": -0.409, "density_g_per_cm3": 5.36, "volume_Å3_per_atom": 21.7, "volume_above_vegards_law_percent": -0.1, "mean_nearest_neighbour_distances_Å": {"Ga–As": 2.45, "Ga–N": 2.07}}, "ground_state": {"method": "r²SCAN", "program": "our DFT code", "energy_above_hull_meV_per_atom": 59}, "repeats": [{"of": "a random alloy's supercell", "report": ["VASP and our DFT code each calculated the alloy's cell and its end members' again in r²SCAN, with the atoms held. The cell had fewer k-points than for its values, whose error the two codes share.", "VASP's mixing energy is 0.8 meV per atom lower, and its forces on the cell differ by up to 0.03 eV/Å.", "On those k-points the cell's gap is 0.43 eV in VASP, and 0.46 in our DFT code. HSE06 wasn't repeated."], "run_times": {"this_calculation": ["Our DFT code, r²SCAN single point with band energies (110 atoms, 1 k-point, bands at 1 k-point): 27 s on 16 vCPUs (AMD EPYC).", "Our DFT code, r²SCAN single point with band energies, 2 runs (2 atoms, bands at 1 k-point): 4 s (9×9×9 k-mesh) and 4 s (12×12×12 k-mesh) on 4 vCPUs (AMD EPYC)."]}}], "notes_on_the_results": {"notes": ["The gap with spin–orbit coupling is HSE06's, less the 0.09 eV that the coupling takes from r²SCAN's gap in this cell.", "The structure is the supercell's average, in GaAs's symmetry, and the atoms lie up to 0.48 Å from its sites. A learned potential took the relaxation's first steps, and DFT finished it."]}, "run_times": {"this_property": ["Our DFT code, r²SCAN single point, 6 runs (2 atoms): from 3 s (7×7×7 k-mesh, spin-polarised) to 11 s (6×6×6 k-mesh, spin-polarised) on 4 vCPUs, summing to 33 s.", "Our DFT code, r²SCAN relaxation, 2 runs (2 atoms, 7×7×7 k-mesh, 4 steps): 5 to 10 s each on 4 vCPUs.", "Our DFT code, r²SCAN relaxation (110 atoms, 2×2×2 k-mesh, 4 steps): 2.8 min on 16 vCPUs (AMD EPYC).", "Our DFT code, r²SCAN single point with band energies, 6 runs (2 atoms): from 3 s (7×7×7 k-mesh, bands at 2 k-points) to 14 s (8×8×8 k-mesh, bands at 96 k-points) on 4 vCPUs, summing to 35 s.", "Our DFT code, r²SCAN single point with band energies (110 atoms, 1 k-point, bands at 1 k-point): 35 s on 16 vCPUs (AMD EPYC).", "The learned potential PET-MAD, first guess at the structure, which DFT may not use (2 atoms): 17 s on 4 vCPUs (Intel Xeon).", "The learned potential PET-MAD, relaxations of the shaken end members, with the choice of their supercell (110 atoms): 48 s on 4 vCPUs (AMD EPYC).", "Our DFT code, HSE06 single point with band energies, 4 runs (2 atoms, bands at 2 k-points): from 6 s (55 k-points) to 10 s (7×7×7 k-mesh) on 16 vCPUs (AMD EPYC), summing to 31 s.", "icet and the learned potential PET-MAD, search for a special quasirandom structure, and its relaxation to start DFT from (110 atoms): 59 s on 4 vCPUs (AMD EPYC).", "Our DFT code, r²SCAN+SOC single point with band energies, 2 runs (2 atoms, 55 k-points, bands at 2 k-points): 4 to 7 s each on 4 vCPUs (AMD EPYC).", "Our DFT code, r²SCAN+SOC single point with band energies (110 atoms, 1 k-point, bands at 1 k-point): 3.1 min on 16 vCPUs (AMD EPYC).", "Our DFT code, HSE06 single point with unfolded bands (110 atoms, 1 k-point, bands at 1 k-point): 32 min on 32 vCPUs (AMD EPYC).", "Together these used 19 vCPU-hours.", "Its runs, timed or not, include those on its pure end members."]}}